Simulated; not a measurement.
{"formula": "Zn2SiTe4", "space_group": "P-42m", "property": "band gap", "method": {"name": "HSE06, without phonons or spin–orbit coupling, but for the values that name the coupling", "program": "dft", "known_error": "In our tests on 27 semiconductors to which it gave under 1 eV, HSE06 missed the measured gap by 0.2 eV on average."}, "notes": ["The change that spin–orbit coupling makes to the gap is from HSE06 made self-consistent with it.", "In our tests on 16 gaps under 4 eV, HSE06 with the coupling was 0.2 eV narrower than measured on average, and it can be 1 eV narrower in an ionic crystal."], "structure": {"cell": {"a": 6.43, "c": 5.267}, "sites": [["Zn", "2e", 0.5, 0, 0], ["Si", "1a", 0, 0, 0], ["Te", "4n", 0.2324, 0.2324, 0.2662]], "relaxed_in": "r²SCAN+rVV10", "starting_structure": "a calculated one from the Alexandria database"}, "values": {"band_gap_eV": 0.53, "gap_type": "direct", "valence_top_at": "Γ", "conduction_bottom_at": "Γ", "least_direct_gap_eV": 0.53, "band_gap_with_spin_orbit_eV": 0.37, "least_direct_gap_with_spin_orbit_eV": 0.37}, "ground_state": {"method": "r²SCAN+rVV10", "program": "dft", "energy_above_hull_meV_per_atom": 123, "band_gap_eV": 0.08, "band_gap_with_spin_orbit_eV": 0.0, "magnetic_order": "none"}, "run_times": {"this_property": ["HSE06 single point with band energies, 4 runs (7 atoms): from 16 s (5×5×5 k-mesh, bands at 3 k-points) to 28 s (5×5×5 k-mesh, bands at 5 k-points) on 16 vCPUs (AMD EPYC), summing to 84 s.", "HSE06+SOC single point (7 atoms, 54 k-points): 71 s on 16 vCPUs (AMD EPYC).", "HSE06+SOC single point with band energies, 2 runs (7 atoms, 54 k-points, bands at 3 k-points): 2.0 to 2.6 min each on 16 vCPUs (AMD EPYC).", "Together these used 1.9 vCPU-hours."]}}